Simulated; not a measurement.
{"formula": "C14H20N4S", "space_group": "P2_1", "property": "spin–orbit splittings at the band edges", "method": {"name": "r²SCAN with spin–orbit coupling", "program": "dft", "known_error": "In our tests on 11 semiconductors with no atom heavier than tellurium, r²SCAN's split-off energies were typically 5% under the measured ones (in Carrier and Wei, arXiv:cond-mat/0403409), while its gaps are usually too narrow, and its spin splittings have had only one test against measurement (Sakano et al., arXiv:1205.3005)."}, "notes": ["The bands, and so the gap, were made self-consistent with spin–orbit coupling, with no atom moved.", "Coordinates of k are in the reciprocal axes of the conventional cell.", "The remaining notes are on the crystal's structure and ground state.", "In a crystal of molecules, the gap in r²SCAN+rVV10 was typically 35 to 45% narrower than by G₀W₀ in our tests."], "structure": {"cell": {"a": 8.355, "b": 4.691, "c": 17.418, "beta": 92.07}, "sites": [["C", "2a", 0.0096, -0.0186, 0.3475], ["C", "2a", 0.0683, 0.0995, 0.425], ["C", "2a", 0.081, 0.2748, 0.236], ["C", "2a", 0.1465, 0.6509, 0.9752], ["C", "2a", 0.2387, 0, 0.4453], ["C", "2a", 0.24, 0.2254, 0.8105], ["C", "2a", 0.2583, 0.4359, 0.8718], ["C", "2a", 0.2795, 0.8271, 0.988], ["C", "2a", 0.2811, 0.9677, 0.3027], ["C", "2a", 0.3, 0.1159, 0.5225], ["C", "2a", 0.3472, 0.0803, 0.3798], ["C", "2a", 0.3647, 0.1757, 0.7536], ["C", "2a", 0.3969, 0.6006, 0.8804], ["C", "2a", 0.4066, 0.7995, 0.9395], ["H", "2a", 0.0135, 0.5363, 0.5305], ["H", "2a", 0.008, 0.7476, 0.349], ["H", "2a", 0.0198, 0.1285, 0.8476], ["H", "2a", 0.0457, 0.6651, 0.0127], ["H", "2a", 0.0665, 0.3331, 0.4219], ["H", "2a", 0.1102, 0.5558, 0.6681], ["H", "2a", 0.2239, 0.0489, 0.569], ["H", "2a", 0.2364, 0.7656, 0.4487], ["H", "2a", 0.2802, 0.7341, 0.3025], ["H", "2a", 0.2806, 0.978, 0.0352], ["H", "2a", 0.3018, 0.3493, 0.5219], ["H", "2a", 0.3284, 0.0047, 0.7146], ["H", "2a", 0.3519, 0.0386, 0.2552], ["H", "2a", 0.3573, 0.3135, 0.3767], ["H", "2a", 0.3832, 0.3703, 0.7204], ["H", "2a", 0.422, 0.0425, 0.5363], ["H", "2a", 0.4681, -0.0037, 0.391], ["H", "2a", 0.4797, 0.1208, 0.782], ["H", "2a", 0.4965, 0.5759, 0.8429], ["H", "2a", 0.5133, 0.9296, 0.9471], ["N", "2a", 0.068, 0.8829, 0.7559], ["N", "2a", 0.1062, 0.082, 0.8076], ["N", "2a", 0.1184, 0.0663, 0.288], ["N", "2a", 0.1354, 0.4604, 0.919], ["S", "2a", 0.21, 0.3847, 0.1683]], "relaxed_in": "r²SCAN+rVV10", "starting_structure": "a measured one from the Crystallography Open Database"}, "values": {"r²SCAN_gap_without_the_coupling_eV": 2.18, "r²SCAN_gap_with_the_coupling_eV": 2.17, "valence_top_at": "near k = (0.25, 0, −0.12)", "conduction_bottom_at": "zone-boundary point k = (0.5, 0, 0)", "valence_spin_splitting_meV": 14, "conduction_spin_splitting_meV": 0, "conduction_spin_splitting_coefficient_α_eV_Å": "under 0.05"}, "ground_state": {"method": "r²SCAN+rVV10", "program": "dft", "energy_above_hull_meV_per_atom": 169, "magnetic_order": "none"}, "notes_on_the_results": {"notes": ["Without the coupling, neither edge is a threefold level that lies clear of the other bands, so no split-off energy is given.", "Spins at the valence edge: the band's two branches lie 14 meV apart. The edge lies 0.192 Å⁻¹ from Γ, where time reversal makes them meet, and 10 meV higher than the band there. The mean of the two branches is higher at the edge too, and without the coupling the edge already lies 0.16 Å⁻¹ from Γ. So it has been moved by something besides the splitting, and no linear coefficient describes it. Close to Γ the band's branches part by 2αk, with α of 0.06 eV Å roughly along [1 0 0] and next to nothing across it, which doesn't count as the edge's.", "Spins at the conduction edge: the band's two branches lie within 1 meV of each other. Near the zone-boundary point k = (0.5, 0, 0) they have no splitting that is linear in k, or one with a coefficient under 0.05 eV Å."]}, "run_times": {"this_property": ["r²SCAN single point, 2 runs (78 atoms): 15 s (18 k-points) and 74 s (70 k-points) on 16 vCPUs (Intel Xeon).", "r²SCAN single point with band energies, 2 runs (78 atoms, 18 k-points): 25 s (bands at 39 k-points) and 77 s (bands at 54 k-points) on 16 vCPUs.", "r²SCAN+SOC single point with band energies (78 atoms, 18 k-points, with a search for the band edges over many further k-points): 99 s on 16 vCPUs (AMD EPYC).", "Together these used 77 vCPU-minutes."]}}